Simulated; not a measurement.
{"formula": "Ba5Sr", "space_group": "Cmmm", "property": "Bader charges", "method": {"name": "r²SCAN, with Bader's analysis of the density", "program": "our DFT code", "known_error": "In our tests on over 100 crystals, our DFT code's and VASP's mean charges of an element differed by 0.01 e in the median, and by about 0.3 e at most, in perchlorates, where our DFT code's match a calculation with all the electrons."}, "notes": ["Sites are numbered by element in the order of the structure's list, and are given only where an element's atoms differ by 0.05 e or more.", "A range is over the atoms of one site, which the magnetic order or its distortion makes unlike.", "A Bader charge is not an oxidation state: in a salt it's usually smaller, and in an alloy it also counts how the atoms share the space.", "Our own script averages the atoms' charges, and gives any maximum of the density on a bond between two like atoms of a non-metal or metalloid to those atoms.", "Electrons between the atoms, as in an electride, count as an atom's unless the density has a maximum there."], "caution": "The crystal's structure or ground state is in some doubt; see the notes after the results.", "values": {"mean_charges_e": {"Ba": 0.11, "Sr": -0.57}, "charges_of_unlike_sites_e": {"Ba1": 0.28, "Ba2": {"from": 0.09, "to": 0.17}, "Ba3": {"from": -0.01, "to": 0.05}, "Sr": {"from": -0.62, "to": -0.52}}, "mean_basin_volumes_Å3": {"Ba": 62.8, "Sr": 74.8}}, "structure": {"cell": {"a": 7.202, "b": 21.827, "c": 4.945}, "sites": [["Ba", "2a", 0, 0, 0], ["Ba", "4i", 0, 0.3373, 0], ["Ba", "4j", 0, 0.1681, 0.5], ["Sr", "2c", 0.5, 0, 0.5]], "relaxed_in": "r²SCAN", "starting_structure": "a calculated one from the Alexandria database"}, "ground_state": {"method": "r²SCAN", "program": "our DFT code", "energy_above_hull_meV_per_atom": 4, "magnetic_order": "antiferromagnetic", "kind_of_order_is_decided_in_this_method": false}, "notes_on_the_results": {"notes": ["The remaining notes are on the crystal's structure and ground state.", "The magnetic order is undecided, since the runs disagree on how the lowest states rank. DFT often gives a metal weak moments that the real one lacks, so this one's may not be real.", "In its magnetic order, a distortion strains the crystal by up to 0.9% and shifts atoms by up to 0.06 Å, which is averaged out in the structure that is given."]}, "run_times": {"this_property": ["Our DFT code, r²SCAN single point with Bader charges, with its SCF unconverged (24 atoms, 64 k-points, spin-polarised): 21 min on 16 vCPUs (AMD EPYC).", "Our DFT code, r²SCAN single point with Bader charges (24 atoms, 64 k-points, spin-polarised): 22 min on 32 vCPUs (AMD EPYC).", "Together these used 17 vCPU-hours."]}}